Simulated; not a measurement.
{"formula": "ZrInBi2", "space_group": "P4/mmm", "property": "Bader charges", "method": {"name": "r²SCAN+rVV10, with Bader's analysis of the density", "program": "our DFT code", "known_error": "In our tests on over 100 crystals, our DFT code's and VASP's mean charges of an element differed by 0.01 e in the median, and by about 0.3 e at most, in perchlorates, where our DFT code's match a calculation with all the electrons."}, "notes": ["A Bader charge is not an oxidation state: in a salt it's usually smaller, and in an alloy it also counts how the atoms share the space.", "Our own script averages the atoms' charges, and gives any maximum of the density on a bond between two like atoms of a non-metal or metalloid to those atoms.", "Electrons between the atoms, as in an electride, count as an atom's unless the density has a maximum there.", "The values leave out spin–orbit coupling."], "values": {"mean_charges_e": {"Zr": 1.27, "In": 0.1, "Bi": -0.68}, "mean_basin_volumes_Å3": {"Zr": 18.0, "In": 24.4, "Bi": 30.9}}, "structure": {"cell": {"a": 3.997, "c": 6.525}, "sites": [["Zr", "1a", 0, 0, 0], ["In", "1b", 0, 0, 0.5], ["Bi", "2h", 0.5, 0.5, 0.2346]], "relaxed_in": "r²SCAN+rVV10", "starting_structure": "a calculated one from the Alexandria database"}, "ground_state": {"method": "r²SCAN+rVV10", "program": "our DFT code", "energy_above_hull_meV_per_atom": 97, "magnetic_order": "none"}, "run_times": {"this_property": ["Our DFT code, r²SCAN+rVV10 single point with Bader charges (4 atoms, 2,016 k-points): 15 s on 4 vCPUs (AMD EPYC)."]}}